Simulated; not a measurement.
{"formula": "LiAgNpO5", "space_group": "C2/c", "property": "magnetic ground state among collinear orders", "method": {"name": "r²SCAN", "program": "dft", "known_error": "On insulators without a U in our tests, it told rightly whether a magnet has a net moment or is an antiferromagnet in 124 of 135, missed measured ordered moments by 0.4 μB on average, and gave an order to 9 of 22 that really have none."}, "notes": ["The moments are spins alone, and a site's is that within a sphere whose radius is about 0.4 of its atom's shortest bond.", "A label such as O1 counts that element's sites, in the structure's order.", "The values with spin–orbit coupling rest on a further run, with no atom moved and the spins started along c. All the others leave it out."], "caution": "Some of these results are doubtful; see the notes after them.", "values": {"magnetic_order": "antiferromagnetic", "kind_of_order_is_decided_in_this_method": true, "net_moment_μB_per_formula_unit": 0.0, "site_moments_μB": {"Ag": [0.31, -0.31], "Np": [0.07, -0.07], "O1": [0.15, -0.15], "O3": [0.07, -0.07]}, "with_spin_orbit": {"sizes_of_spin_moments_μB": {"Ag": 0.29, "O": {"from": 0.03, "to": 0.14}}}, "without_it_on_the_same_k_points": {"sizes_of_spin_moments_μB": {"Ag": 0.31, "O": {"from": 0.03, "to": 0.15}}}, "list_of_orders": [{"order": "the ground state's order (spins opposed in all of the Ag–Ag pairs at 4.16 Å and none at 5.24 Å)", "energy_meV_per_magnetic_atom": -39}, {"order": "spins opposed in all of the Ag–Ag pairs at 4.16 Å and half at 5.24 Å", "energy_meV_per_magnetic_atom": -33}, {"order": "spins opposed in all of the Ag–Ag pairs at 4.16 Å and all at 5.24 Å", "energy_meV_per_magnetic_atom": -27}, {"order": "spins opposed in half of the Ag–Ag pairs at 4.16 Å and half at 5.24 Å", "energy_meV_per_magnetic_atom": -24}, {"order": "parallel spins", "energy_meV_per_magnetic_atom": 0}]}, "structure": {"cell": {"a": 6.416, "b": 9.473, "c": 7.834, "beta": 111.92}, "sites": [["Li", "4e", 0, 0.0504, 0.25], ["Ag", "4e", 0, 0.4279, 0.25], ["Np", "4c", 0.25, 0.25, 0], ["O", "4e", 0, 0.6524, 0.25], ["O", "8f", 0.0195, 0.1804, 0.0639], ["O", "8f", 0.2496, 0.4247, 0.1432]], "relaxed_in": "r²SCAN", "starting_structure": "a calculated one from the Alexandria database"}, "ground_state": {"method": "r²SCAN", "program": "dft", "energy_above_hull_meV_per_atom": 88}, "notes_on_the_results": {"notes": ["By their coarse meshes of k-points, the list's energies can be several meV off.", "Spins are opposed in all of the Ag–Ag pairs at 4.15 Å and in none at 5.25 Å. The spins form alternating (1 0 −1) layers, 2.9 Å apart.", "This is the lowest state found from 11 collinear starts. The list's distances and energies, per Ag, are from rougher runs with fewer k-points, on the structure relaxed from parallel spins. With the two compared states relaxed and with the full k-points, this state lies 40 meV per Ag below parallel spins. The list leaves out further states, from −21 up. In the list, the state at 0 is a metal.", "The ground state's band edges weren't searched for again with spin–orbit coupling, so its gap with that may be too wide.", "Without a U, the gap in r²SCAN of a compound with moments on an open d shell can be several times too narrow."]}}